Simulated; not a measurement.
{"material": "Al₀.₈₁₂₅Ga₀.₁₈₇₅N/In₀.₀₆₂₅Al₀.₉₃₇₅N on AlN(0001)", "family": "junctions of wurtzite nitrides and oxides", "design": {"substrate": "AlN", "face": "0001", "first": "Al0.8125Ga0.1875N", "second": "In0.0625Al0.9375N"}, "junction": "Al₀.₈₁₂₅Ga₀.₁₈₇₅N/In₀.₀₆₂₅Al₀.₉₃₇₅N on AlN(0001)", "substrate": "AlN", "face": "0001", "method": "VASP. Each layer is strained to the substrate's lattice and relaxed in r²SCAN+rVV10. Its band edges are HSE06's, plus the shift that spin–orbit coupling gives the valence edge in r²SCAN. A superlattice of the two, relaxed in r²SCAN, lines them up. An alloy's conduction edge is the centre of its lowest unfolded valley.", "check_against_measurements": {"summary": "Against ten measured wurtzite junctions, all with GaN or ZnO as one side, changes in the barrier for holes were worse than predicting none. That comes from ScAlN on GaN, which missed a second-hand value (Jin et al., 2020, as quoted by Lonergan et al., 2026) by 0.79 eV. Our DFT code gives the same barrier within 0.01, and the cause is unchecked. Scandium was left out of these rules after that was seen. The other nine missed by 0.07 on average, where their measured barriers average only 0.11 and none is over 0.25, so they miss the bar too. Of four barriers for electrons, two came out at about half the measured value, and one at over twice it. Larger barriers are unchecked, and the gaps weren't scored.", "properties": {"barrier for electrons": {"bar": "missed, with only four measured junctions against the six needed, which were 0.18 eV off on barriers that average 0.33", "least_change_taken_as_resolved": "0.35 eV"}, "barrier for holes": {"bar": "missed, with an error in a change of 0.25 eV, or 0.09 without one junction with scandium, where predicting no change has 0.17 and the bar is half of that", "least_change_taken_as_resolved": "0.35 eV"}}, "failed": {"barrier for holes, counting one junction with scandium, which was then left out of the family": "an error in a change of 0.25 eV, against a bar of 0.09 and 0.17 for predicting no change"}}, "limits": "The atoms are at rest and the interfaces abrupt. Each layer is taken as coherent and uniform, whether or not it could be grown so. This method's gaps are mostly too small, by up to about 0.3 eV in cubic III–V compounds, 0.5 in cubic II–VI ones and 0.9 in ZnO, so it can close a narrow gap that is really open. On this polar face the layers' polarisation gives them fields. The barriers are the steps at the interfaces, without those. An alloy's small cell can split its top valence bands without any strain, which lifts its valence edge. The small cell also mixes the valleys, so the conduction edge can lie 0.3 eV above the cell's lowest level, and is then uncertain by about 0.1. The line-up is the mean over two cuts of the alloy's cell, of which the first is shown.", "definition": "A barrier is the step in energy that a carrier meets in passing from the first layer into the second, as the mean of the superlattice's two interfaces. For electrons it is the second layer's conduction edge less the first's, and for holes the first layer's valence edge less the second's.", "barriers_eV": {"HSE06": {"electrons": -0.094, "holes": -0.1}, "HSE06 with spin–orbit coupling": {"electrons": -0.094, "holes": -0.112}}, "alignment_as_calculated": "of type I, with both carriers in the second layer, though its smaller barrier is near enough to zero for the method's error to change the type", "fields_along_0001_in_the_superlattices_layers_MV_per_cm": [-0.0, -0.2], "first_layer": {"material": "Al0.8125Ga0.1875N", "cell": "one special quasirandom structure of 32 atoms", "unstrained_a_by_Vegards_law_A": 3.117, "mean_strain_in_plane_percent": -0.48, "strain_along_growth_axis_percent": 0.36, "mean_tensile_stress_in_plane_GPa": -2.2, "mean_bond_lengths_A": {"Al–N": 1.886, "Ga–N": 1.936}, "band_gap_eV": {"HSE06": 5.183, "HSE06 with spin–orbit coupling": 5.18}, "HSE06_valleys_above_conduction_edge_eV": {"Γ": [0.0], "U": [0.96, 0.95, 0.95], "K": [1.15], "M": [1.86, 1.8, 1.8]}, "r2SCAN_splitting_of_top_two_valence_bands_by_strain_and_the_cells_low_symmetry_eV": 0.014, "structure_before_relaxing": {"cell_A": [[6.204, 0.0, 0.0], [-3.102, 5.373, 0.0], [0.0, 0.0, 10.049]], "symbols": ["Al", "N", "Al", "N", "Al", "N", "Al", "N", "Al", "N", "Al", "N", "Al", "N", "Ga", "N", "Ga", "N", "Al", "N", "Al", "N", "Al", "N", "Ga", "N", "Al", "N", "Al", "N", "Al", "N"], "positions_A": [[-0.0, 1.791, 1.256], [-0.0, 1.791, 3.14], [1.551, 0.895, 3.768], [1.551, 0.895, 0.628], [-0.0, 1.791, 6.281], [-0.0, 1.791, 8.165], [1.551, 0.895, 8.793], [1.551, 0.895, 5.653], [-1.551, 4.477, 1.256], [-1.551, 4.477, 3.14], [-0.0, 3.582, 3.768], [-0.0, 3.582, 0.628], [-1.551, 4.477, 6.281], [-1.551, 4.477, 8.165], [-0.0, 3.582, 8.793], [-0.0, 3.582, 5.653], [3.102, 1.791, 1.256], [3.102, 1.791, 3.14], [4.653, 0.895, 3.768], [4.653, 0.895, 0.628], [3.102, 1.791, 6.281], [3.102, 1.791, 8.165], [4.653, 0.895, 8.793], [4.653, 0.895, 5.653], [1.551, 4.477, 1.256], [1.551, 4.477, 3.14], [3.102, 3.582, 3.768], [3.102, 3.582, 0.628], [1.551, 4.477, 6.281], [1.551, 4.477, 8.165], [3.102, 3.582, 8.793], [3.102, 3.582, 5.653]]}, "structure_after_relaxing": {"cell_A": [[6.204, 0.0, 0.0], [-3.102, 5.373, 0.0], [0.0, 0.0, 10.056]], "symbols": ["Al", "N", "Al", "N", "Al", "N", "Al", "N", "Al", "N", "Al", "N", "Al", "N", "Ga", "N", "Ga", "N", "Al", "N", "Al", "N", "Al", "N", "Ga", "N", "Al", "N", "Al", "N", "Al", "N"], "positions_A": [[0.002, 1.785, 1.258], [-0.001, 1.787, 3.159], [1.547, 0.893, 3.771], [1.517, 0.876, 0.622], [0.001, 1.789, 6.264], [0.003, 1.753, 8.15], [1.548, 0.894, 8.776], [1.551, 0.895, 5.663], [-1.556, 4.482, 1.258], [-1.555, 4.479, 3.159], [-0.006, 3.578, 3.767], [-0.032, 3.563, 0.682], [-1.552, 4.479, 6.264], [-1.583, 4.499, 8.15], [-0.003, 3.58, 8.783], [-0.003, 3.58, 5.667], [3.103, 1.792, 1.252], [3.103, 1.791, 3.209], [4.657, 0.9, 3.784], [4.688, 0.916, 0.598], [3.1, 1.79, 6.272], [3.098, 1.789, 8.176], [4.654, 0.897, 8.762], [4.652, 0.899, 5.674], [1.559, 4.482, 1.266], [1.554, 4.479, 3.22], [3.108, 3.583, 3.784], [3.137, 3.602, 0.598], [1.551, 4.477, 6.26], [1.581, 4.495, 8.153], [3.104, 3.582, 8.762], [3.104, 3.58, 5.674]]}}, "second_layer": {"material": "In0.0625Al0.9375N", "cell": "one special quasirandom structure of 32 atoms", "unstrained_a_by_Vegards_law_A": 3.129, "mean_strain_in_plane_percent": -0.86, "strain_along_growth_axis_percent": 0.61, "mean_tensile_stress_in_plane_GPa": -4.1, "mean_bond_lengths_A": {"Al–N": 1.887, "In–N": 2.075}, "band_gap_eV": {"HSE06": 4.989, "HSE06 with spin–orbit coupling": 4.974}, "HSE06_valleys_above_conduction_edge_eV": {"Γ": [0.0], "U": [0.98, 0.98, 0.98], "K": [1.11], "M": [1.83, 1.83, 1.83]}, "r2SCAN_splitting_of_top_two_valence_bands_by_strain_and_the_cells_low_symmetry_eV": 0.031, "structure_before_relaxing": {"cell_A": [[6.204, 0.0, 0.0], [-3.102, 5.373, 0.0], [0.0, 0.0, 10.086]], "symbols": ["In", "N", "Al", "N", "Al", "N", "Al", "N", "Al", "N", "Al", "N", "Al", "N", "Al", "N", "Al", "N", "Al", "N", "Al", "N", "Al", "N", "Al", "N", "Al", "N", "Al", "N", "Al", "N"], "positions_A": [[-0.0, 1.791, 1.261], [-0.0, 1.791, 3.152], [1.551, 0.895, 3.782], [1.551, 0.895, 0.63], [-0.0, 1.791, 6.304], [-0.0, 1.791, 8.195], [1.551, 0.895, 8.826], [1.551, 0.895, 5.674], [-1.551, 4.477, 1.261], [-1.551, 4.477, 3.152], [-0.0, 3.582, 3.782], [-0.0, 3.582, 0.63], [-1.551, 4.477, 6.304], [-1.551, 4.477, 8.195], [-0.0, 3.582, 8.826], [-0.0, 3.582, 5.674], [3.102, 1.791, 1.261], [3.102, 1.791, 3.152], [4.653, 0.895, 3.782], [4.653, 0.895, 0.63], [3.102, 1.791, 6.304], [3.102, 1.791, 8.195], [4.653, 0.895, 8.826], [4.653, 0.895, 5.674], [1.551, 4.477, 1.261], [1.551, 4.477, 3.152], [3.102, 3.582, 3.782], [3.102, 3.582, 0.63], [1.551, 4.477, 6.304], [1.551, 4.477, 8.195], [3.102, 3.582, 8.826], [3.102, 3.582, 5.674]]}, "structure_after_relaxing": {"cell_A": [[6.204, 0.0, 0.0], [-3.102, 5.373, 0.0], [0.0, 0.0, 10.095]], "symbols": ["In", "N", "Al", "N", "Al", "N", "Al", "N", "Al", "N", "Al", "N", "Al", "N", "Al", "N", "Al", "N", "Al", "N", "Al", "N", "Al", "N", "Al", "N", "Al", "N", "Al", "N", "Al", "N"], "positions_A": [[-0.0, 1.791, 1.289], [-0.0, 1.791, 3.398], [1.572, 0.883, 3.831], [1.671, 0.826, 0.558], [0.0, 1.791, 6.292], [-0.0, 1.791, 8.209], [1.566, 0.887, 8.778], [1.564, 0.888, 5.72], [-1.54, 4.483, 1.237], [-1.545, 4.481, 3.16], [0.0, 3.606, 3.831], [0.0, 3.721, 0.558], [-1.559, 4.473, 6.305], [-1.564, 4.47, 8.189], [0.0, 3.599, 8.778], [-0.0, 3.597, 5.72], [3.102, 1.779, 1.237], [3.102, 1.784, 3.16], [4.632, 0.883, 3.831], [4.533, 0.826, 0.558], [3.102, 1.801, 6.305], [3.102, 1.806, 8.189], [4.638, 0.887, 8.778], [4.64, 0.888, 5.72], [1.54, 4.483, 1.237], [1.545, 4.481, 3.16], [3.102, 3.582, 3.762], [3.102, 3.582, 0.648], [1.559, 4.473, 6.305], [1.564, 4.47, 8.189], [3.102, 3.582, 8.821], [3.102, 3.582, 5.666]]}}, "superlattice_before_relaxing": {"cell_A": [[6.204, 0.0, 0.0], [-3.102, 5.373, 0.0], [0.0, 0.0, 30.226]], "symbols": ["Al", "N", "Al", "N", "Al", "N", "Al", "N", "Al", "N", "Al", "N", "Al", "N", "Ga", "N", "Ga", "N", "Al", "N", "Al", "N", "Al", "N", "Ga", "N", "Al", "N", "Al", "N", "Al", "N", "Al", "N", "Al", "N", "Al", "N", "Al", "N", "Ga", "N", "Al", "N", "Ga", "N", "Al", "N", "In", "N", "Al", "N", "Al", "N", "Al", "N", "Al", "N", "Al", "N", "Al", "N", "Al", "N", "Al", "N", "Al", "N", "Al", "N", "Al", "N", "Al", "N", "Al", "N", "Al", "N", "Al", "N", "In", "N", "Al", "N", "Al", "N", "Al", "N", "Al", "N", "Al", "N", "Al", "N", "Al", "N"], "positions_A": [[0.002, 1.785, 1.258], [-0.001, 1.787, 3.159], [1.547, 0.893, 3.771], [1.517, 0.876, 0.622], [0.001, 1.789, 6.264], [0.003, 1.753, 8.15], [1.548, 0.894, 8.776], [1.551, 0.895, 5.663], [-1.556, 4.482, 1.258], [-1.555, 4.479, 3.159], [-0.006, 3.578, 3.767], [-0.032, 3.563, 0.682], [-1.552, 4.479, 6.264], [-1.583, 4.499, 8.15], [-0.003, 3.58, 8.783], [-0.003, 3.58, 5.667], [3.103, 1.792, 1.252], [3.103, 1.791, 3.209], [4.657, 0.9, 3.784], [4.688, 0.916, 0.598], [3.1, 1.79, 6.272], [3.098, 1.789, 8.176], [4.654, 0.897, 8.762], [4.652, 0.899, 5.674], [1.559, 4.482, 1.266], [1.554, 4.479, 3.22], [3.108, 3.583, 3.784], [3.137, 3.602, 0.598], [1.551, 4.477, 6.26], [1.581, 4.495, 8.153], [3.104, 3.582, 8.762], [3.104, 3.58, 5.674], [0.002, 1.785, 11.313], [-0.001, 1.787, 13.215], [1.547, 0.893, 13.826], [1.517, 0.876, 10.678], [-1.556, 4.482, 11.313], [-1.555, 4.479, 13.215], [-0.006, 3.578, 13.823], [-0.032, 3.563, 10.737], [3.103, 1.792, 11.307], [3.103, 1.791, 13.265], [4.657, 0.9, 13.84], [4.688, 0.916, 10.654], [1.559, 4.482, 11.321], [1.554, 4.479, 13.276], [3.108, 3.583, 13.84], [3.137, 3.602, 10.654], [-0.0, 1.791, 16.373], [-0.0, 1.791, 18.482], [1.572, 0.883, 18.915], [1.671, 0.826, 15.642], [-0.0, 1.791, 21.376], [-0.0, 1.791, 23.293], [1.566, 0.887, 23.862], [1.564, 0.888, 20.804], [-1.54, 4.483, 16.321], [-1.545, 4.481, 18.244], [-0.0, 3.606, 18.915], [-0.0, 3.721, 15.642], [-1.559, 4.473, 21.389], [-1.564, 4.47, 23.272], [-0.0, 3.599, 23.862], [0.0, 3.597, 20.804], [3.102, 1.779, 16.321], [3.102, 1.784, 18.244], [4.632, 0.883, 18.915], [4.533, 0.826, 15.642], [3.102, 1.801, 21.389], [3.102, 1.806, 23.272], [4.638, 0.887, 23.862], [4.64, 0.888, 20.804], [1.54, 4.483, 16.321], [1.545, 4.481, 18.244], [3.102, 3.582, 18.846], [3.102, 3.582, 15.732], [1.559, 4.473, 21.389], [1.564, 4.47, 23.272], [3.102, 3.582, 23.905], [3.102, 3.582, 20.75], [-0.0, 1.791, 26.468], [-0.0, 1.791, 28.577], [1.572, 0.883, 29.01], [1.671, 0.826, 25.737], [-1.54, 4.483, 26.416], [-1.545, 4.481, 28.339], [-0.0, 3.606, 29.01], [-0.0, 3.721, 25.737], [3.102, 1.779, 26.416], [3.102, 1.784, 28.339], [4.632, 0.883, 29.01], [4.533, 0.826, 25.737], [1.54, 4.483, 26.416], [1.545, 4.481, 28.339], [3.102, 3.582, 28.941], [3.102, 3.582, 25.827]]}, "superlattice_after_relaxing": {"cell_A": [[6.204, 0.0, 0.0], [-3.102, 5.373, 0.0], [0.0, 0.0, 30.226]], "symbols": ["Al", "N", "Al", "N", "Al", "N", "Al", "N", "Al", "N", "Al", "N", "Al", "N", "Ga", "N", "Ga", "N", "Al", "N", "Al", "N", "Al", "N", "Ga", "N", "Al", "N", "Al", "N", "Al", "N", "Al", "N", "Al", "N", "Al", "N", "Al", "N", "Ga", "N", "Al", "N", "Ga", "N", "Al", "N", "In", "N", "Al", "N", "Al", "N", "Al", "N", "Al", "N", "Al", "N", "Al", "N", "Al", "N", "Al", "N", "Al", "N", "Al", "N", "Al", "N", "Al", "N", "Al", "N", "Al", "N", "Al", "N", "In", "N", "Al", "N", "Al", "N", "Al", "N", "Al", "N", "Al", "N", "Al", "N", "Al", "N"], "positions_A": [[0.0, 1.792, 1.243], [-0.002, 1.79, 3.151], [1.543, 0.893, 3.769], [1.53, 0.868, 0.657], [0.001, 1.788, 6.259], [0.003, 1.753, 8.14], [1.548, 0.895, 8.766], [1.549, 0.895, 5.658], [-1.554, 4.476, 1.273], [-1.556, 4.474, 3.167], [-0.007, 3.575, 3.772], [-0.034, 3.578, 0.658], [-1.551, 4.48, 6.259], [-1.58, 4.5, 8.141], [-0.003, 3.579, 8.777], [-0.004, 3.579, 5.666], [3.101, 1.798, 1.28], [3.102, 1.795, 3.225], [4.66, 0.901, 3.782], [4.672, 0.906, 0.636], [3.099, 1.788, 6.266], [3.099, 1.787, 8.165], [4.655, 0.897, 8.754], [4.653, 0.898, 5.669], [1.556, 4.473, 1.281], [1.554, 4.475, 3.229], [3.107, 3.584, 3.796], [3.138, 3.603, 0.595], [1.55, 4.478, 6.256], [1.579, 4.496, 8.145], [3.104, 3.582, 8.743], [3.104, 3.58, 5.678], [0.002, 1.784, 11.311], [0.0, 1.787, 13.222], [1.564, 0.883, 13.797], [1.516, 0.878, 10.665], [-1.56, 4.48, 11.29], [-1.563, 4.474, 13.183], [-0.006, 3.599, 13.789], [-0.032, 3.561, 10.728], [3.104, 1.798, 11.287], [3.103, 1.802, 13.237], [4.642, 0.89, 13.809], [4.691, 0.918, 10.643], [1.565, 4.479, 11.298], [1.564, 4.475, 13.244], [3.109, 3.585, 13.838], [3.139, 3.603, 10.626], [0.003, 1.794, 16.397], [-0.0, 1.791, 18.502], [1.571, 0.883, 18.933], [1.671, 0.824, 15.669], [-0.001, 1.79, 21.385], [-0.0, 1.791, 23.297], [1.567, 0.887, 23.861], [1.563, 0.888, 20.817], [-1.54, 4.483, 16.348], [-1.545, 4.481, 18.266], [-0.0, 3.605, 18.933], [-0.003, 3.722, 15.664], [-1.56, 4.472, 21.398], [-1.565, 4.469, 23.277], [0.0, 3.6, 23.861], [-0.0, 3.596, 20.817], [3.101, 1.779, 16.345], [3.1, 1.784, 18.264], [4.631, 0.883, 18.93], [4.534, 0.828, 15.677], [3.102, 1.8, 21.398], [3.103, 1.806, 23.277], [4.637, 0.886, 23.864], [4.64, 0.888, 20.815], [1.54, 4.483, 16.342], [1.544, 4.479, 18.263], [3.101, 3.581, 18.862], [3.104, 3.583, 15.759], [1.559, 4.473, 21.398], [1.565, 4.47, 23.277], [3.102, 3.582, 23.907], [3.101, 3.582, 20.762], [0.003, 1.792, 26.454], [0.003, 1.793, 28.557], [1.569, 0.881, 28.996], [1.674, 0.826, 25.731], [-1.539, 4.484, 26.407], [-1.544, 4.482, 28.322], [-0.003, 3.605, 28.995], [0.001, 3.722, 25.731], [3.102, 1.778, 26.411], [3.1, 1.784, 28.33], [4.635, 0.885, 28.987], [4.532, 0.826, 25.735], [1.54, 4.483, 26.411], [1.544, 4.479, 28.33], [3.105, 3.584, 28.922], [3.102, 3.582, 25.824]]}, "run_times": ["r²SCAN+rVV10 relaxation of a strained layer in VASP, 2 runs (32 atoms): 638 to 1,158 s each on 16 vCPUs (AMD EPYC, Intel Xeon).", "r²SCAN and HSE06 levels of a strained layer in VASP, 2 runs (32 atoms): 778 to 1,143 s each on 16 vCPUs (AMD EPYC).", "r²SCAN levels of a strained layer, without and with spin–orbit coupling, in VASP, 2 runs (32 atoms): 345 to 364 s each on 16 vCPUs (AMD EPYC, Intel Xeon).", "r²SCAN relaxation of the superlattice in VASP, 2 runs (96 atoms): 674 to 678 s each on 60 vCPUs (AMD EPYC, Intel Xeon)."]}